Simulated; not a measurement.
{"formula": "KCdBO3", "space_group": "P6_3/mmc", "property": "refractive index and optical absorption", "method": {"name": "r²SCAN by independent particles, moved to HSE06's gap, without excitons, local fields, phonons or spin–orbit coupling", "program": "dft", "known_error": "In our tests on 54 crystals with direct gaps over 1.2 eV, it missed the refractive index measured below the gap by 3% on average, while Abbe numbers were about a quarter too high, and absorption near the edge was often only half the measured."}, "notes": ["The remaining notes are on the crystal's structure and ground state.", "The gap in r²SCAN is typically 20 to 30% too narrow, by our tests."], "values": {"refractive_index_at_long_wavelengths": 1.72, "electronic_permittivity": 2.97, "refractive_index_at_589_nm": 1.74, "refractive_index_at_589_nm_by_polarisation": {"across c": 1.75, "along c": 1.73}, "birefringence_at_long_wavelengths": 0.02, "birefringence_at_589_nm": 0.023, "abbe_number": 49, "onset_of_direct_absorption_at_1_per_μm_eV": 5.14, "onset_above_band_gap_eV": 1.12, "onset_of_direct_absorption_at_10_per_μm_eV": 6.01, "direct_absorption_at_589_nm_per_μm": 0, "efficiency_of_an_ideal_solar_cell_0.5_μm_thick_by_direct_absorption_percent": 0.0}, "structure": {"cell": {"a": 5.42, "c": 6.132}, "sites": [["K", "2c", "1/3", "2/3", 0.25], ["Cd", "2a", 0, 0, 0], ["B", "2d", "1/3", "2/3", 0.75], ["O", "6h", 0.8143, 0.6286, 0.25]], "relaxed_in": "r²SCAN", "starting_structure": "a calculated one from the Alexandria database"}, "ground_state": {"method": "r²SCAN", "program": "dft", "energy_above_hull_meV_per_atom": 40, "magnetic_order": "none"}, "notes_on_the_results": {"notes": ["Every transition is moved up by 1.19 eV, which makes the least direct gap 4.02 eV, as in HSE06. That is also its band gap.", "The transition across r²SCAN's least direct gap, at Γ, is forbidden or nearly so: its Kane energy 2|p|²/m is under 0.01 eV. The first transition at that point whose mean Kane energy is 1 eV or more lies 1.12 eV higher.", "Direct absorption that is under 1 per μm, but can still matter in a thick piece, begins at the least direct gap of 4.02 eV.", "Some polarisation reaches 1 per μm at 5.13 eV, and at 5.61 eV all of them do, a spread of 0.48 eV. By axis, it is first reached at 5.13 eV across c and 5.61 eV along c.", "Up to 11 eV, the mean ε₂, smoothed by 0.1 eV, has a peak of 4.0 at 9.8 eV.", "The onsets share the error of HSE06's gap. In our tests on crystals other than halides to which it gave 4 to 6 eV, HSE06 missed 14 measured band gaps by 0.4 eV on average, nearly always too narrow, and 28 edges of absorption by as much, either way."]}, "run_times": {"this_property": ["HSE06 single point with band energies (12 atoms, 100 k-points, bands at 2 k-points): 31 s on 16 vCPUs (Intel Xeon).", "r²SCAN single point with independent-particle optics (12 atoms, 5×5×5 k-mesh, 85 bands, k·p interpolation between the k-points): 59 s on 4 vCPUs (Intel Xeon).", "r²SCAN single point with independent-particle optics (12 atoms, 5×5×5 k-mesh, 1 k-point for the optics, 19 empty bands): 11 s on 4 vCPUs (Intel Xeon).", "Together these used 13 vCPU-minutes."]}}